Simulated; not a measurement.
{"material": "amorphous As₃₉Se₆₁", "family": "infrared chalcogenide glasses", "design": {"base": "Se", "second": "As", "second_percent": 39, "third": null, "third_percent": 0, "fourth": null, "fourth_percent": 0}, "nominal_atomic_percent": {"As": 39.0, "Se": 61.0}, "method": "One cell of this glass, which learned potentials quenched from the melt and DFT then relaxed. One cell's values scatter about the glass's. The melts were cooled under a load, which was chosen to bring six trial glasses near their measured densities. So fast a quench leaves more disorder than a real glass has, and the composition may really crystallise or unmix. The cells were relaxed in r²SCAN+rVV10 at one k-point, without spin, first by VASP and then more tightly by our DFT code, which moved this cell's atoms by up to 0.42 Å. The density, the neighbours, the spectrum and HSE06's levels are our DFT code's, of the cells as it left them. The moduli, the formation energy and any dielectric constant are VASP's, of the cells as VASP had left them. A cell counts as relaxed if no force is over 0.15 eV/Å. A learned potential proposes how the ions follow a strain or a field, and directions in which it slides are pinned. That can leave one cell's modulus a fifth too high. The moduli are Voigt's averages, an upper bound. Neighbours are counted within 0.4 Å of the sum of their covalent radii but not across four-membered rings, and their means are over the atoms. The mean bond length averages each kind of bond's median. The formation energy is from the elements' crystals and molecules, whose runs had their own cutoff and k-meshes, with no correction. The electrons' responses are plain r²SCAN's. The spectrum is our DFT code's, of independent electrons on a 2×2×2 mesh, with the empty bands raised by HSE06's shift. Tauc's line is fitted where α is 100,000 to 400,000 per cm. The index is at 1550 nm, from that spectrum alone. The index leaves out the defects' absorption, below the Tauc gap or under 0.25 eV in r²SCAN. From that cut up to the foot of the range of Tauc's fit, or to 0.2 eV above the cut if that is higher, ε₂ is capped by a curve of Tauc's form, (1 − cut/E)², which is scaled to meet the spectrum there, so that ε₂ falls to zero with no step. That shape is a choice. The cut, and the share of ε₂ that the cap keeps, are the whole glass's. A nearly gapless cell's index can be a fifth from the others'. In plain r²SCAN this cell's gap is 0.29 eV at Γ, but 0.12 eV on the spectrum's mesh, so a gap at Γ overstates its band gap.", "check_against_measurements": {"summary": "Against measurements on chalcogenide films and glasses, this method's mean error, and its root-mean-square error in a change, were: density 3% low and 4% (32 cases, and 1 with no value); Young's modulus 14% low and 20% (32 cases); index 7% high and 11% (18 cases); dielectric constant κ 4% high and 24% (8 cases, and 2 with no value); Tauc gap 22% low and 29% (27 cases). Over amorphous materials of all sorts, they were 1% high and 2% for 50 bond lengths, and 1% high and 13% for 53 coordination numbers. Between like materials the Tauc gap did no better than predicting no change. There were too few cases to judge dielectric constant κ. No formation energy or thermal conductivity was compared. The check didn't have the cap on the spectrum, or our DFT code's relaxation, spectra and levels, so the errors with those are untested.", "properties": {"density": {"bar": "met", "least_change_taken_as_resolved": "10%"}, "Young's modulus": {"bar": "missed, with an error in a change of 20%, against a bar of 13% and 44% for predicting no change", "least_change_taken_as_resolved": "22%"}, "refractive index": {"bar": "missed, with an error in a change of 11%, against a bar of 3.5% and 22% for predicting no change", "least_change_taken_as_resolved": "13%"}, "mean bond length": {"bar": "missed, with an error in a change of 2.7% among films, against a bar of 2% and 22% for predicting no change", "least_change_taken_as_resolved": "4%"}, "mean coordination number": {"bar": "missed, with an error in a change of 13% (15% among films), against a bar of 10% and 69% for predicting no change", "least_change_taken_as_resolved": "17%"}}, "failed": {"Tauc gap, between like materials": "an error in a change of 29%, against a bar of 9% and 24% for predicting no change"}}, "atoms_in_the_cell": {"As": 38, "Se": 60}, "density_g_per_cm3": 4.551, "youngs_modulus_gpa": null, "mean_coordination": 2.408, "mean_bond_length_angstrom": 2.425, "formation_energy_ev_per_atom": -0.015, "refractive_index": 2.964, "tauc_gap_ev": 1.422, "bulk_modulus_gpa": null, "shear_modulus_gpa": null, "hse06_gap_between_levels_at_gamma_ev": 0.486, "failures": ["It gave no response to a field. As VASP had left it, its gap in r²SCAN is under 0.25 eV, which is too narrow for a finite field."], "structure_from_the_learned_potential": {"cubic_cell_side_angstrom": 14.092, "positions_angstrom": {"As": [[4.87, 2.802, 4.0], [4.267, 5.465, 12.53], [2.33, 5.324, 9.233], [7.235, 2.833, 1.091], [11.631, 5.846, 6.158], [6.909, 12.253, 8.912], [12.396, 9.489, 5.41], [12.037, 1.505, 2.082], [2.579, 13.548, 13.642], [2.979, 10.59, 5.362], [1.586, 7.138, 12.028], [1.848, 1.634, 12.686], [6.232, 9.757, 4.047], [3.764, 7.576, 7.039], [11.58, 9.654, 13.529], [13.131, 0.128, 7.512], [8.342, 2.159, 9.061], [8.295, 2.28, 3.252], [3.011, 1.652, 7.331], [5.471, 12.222, 1.208], [10.201, 6.429, 9.282], [11.813, 2.43, 9.569], [9.825, 12.746, 0.128], [6.686, 0.556, 6.228], [6.889, 8.858, 6.305], [0.166, 0.465, 2.544], [1.263, 7.873, 3.806], [3.956, 13.359, 7.618], [12.505, 1.134, 11.609], [4.208, 9.864, 13.214], [11.756, 6.95, 2.795], [11.572, 11.074, 9.373], [9.342, 10.207, 8.711], [8.659, 9.634, 1.443], [1.333, 3.388, 4.272], [7.429, 5.421, 10.867], [13.409, 6.48, 11.147], [9.132, 6.368, 0.175]], "Se": [[1.001, 8.521, 13.86], [12.73, 11.077, 7.222], [11.554, 6.294, 0.495], [3.695, 2.205, 11.229], [8.537, 7.34, 2.316], [10.533, 13.736, 2.267], [0.137, 6.422, 8.904], [0.026, 6.233, 2.591], [2.071, 1.203, 5.169], [11.097, 0.192, 8.795], [10.966, 10.121, 1.811], [12.08, 9.121, 10.527], [10.89, 4.995, 4.002], [9.384, 0.571, 12.852], [8.325, 10.782, 3.728], [13.51, 2.504, 7.856], [1.067, 11.496, 4.1], [9.35, 3.864, 0.717], [7.253, 0.814, 13.791], [3.886, 7.173, 9.402], [0.334, 13.37, 0.48], [3.395, 4.659, 3.826], [8.234, 11.202, 10.621], [5.0, 3.207, 12.908], [5.417, 6.473, 0.304], [8.638, 1.804, 6.662], [12.207, 13.874, 5.293], [6.955, 0.351, 3.867], [11.647, 12.046, 12.883], [0.864, 10.623, 12.702], [5.136, 2.585, 6.502], [13.758, 4.102, 11.037], [11.973, 2.014, 4.448], [6.182, 8.375, 13.267], [12.818, 3.097, 12.966], [9.769, 4.889, 11.159], [5.772, 6.721, 6.074], [5.154, 9.763, 7.641], [1.227, 2.576, 1.999], [0.208, 8.1, 5.948], [2.706, 5.072, 6.912], [6.857, 4.136, 4.034], [4.914, 11.774, 4.517], [6.699, 3.945, 9.079], [2.059, 5.292, 13.476], [0.41, 9.791, 2.622], [2.015, 12.199, 6.879], [4.042, 0.131, 1.312], [5.608, 11.803, 12.899], [8.625, 12.032, 7.242], [10.61, 8.059, 6.2], [9.405, 8.976, 12.929], [3.84, 10.46, 1.419], [3.327, 10.638, 10.0], [8.0, 7.377, 9.562], [0.656, 0.416, 10.977], [3.623, 12.969, 10.013], [0.989, 10.157, 10.434], [9.741, 4.953, 7.369], [6.65, 0.538, 9.628]]}}, "structure_relaxed_by_dft": {"cubic_cell_side_angstrom": 14.04, "positions_angstrom": {"As": [[4.945, 2.823, 4.007], [4.097, 5.642, 12.666], [2.179, 5.252, 9.23], [7.163, 2.815, 1.11], [11.65, 5.682, 6.168], [6.755, 12.188, 8.976], [12.372, 9.198, 5.159], [12.063, 1.465, 2.109], [2.667, 13.451, 13.646], [3.089, 10.491, 5.37], [1.377, 7.369, 11.86], [1.839, 1.581, 12.711], [6.307, 9.655, 4.061], [3.795, 7.485, 7.104], [11.484, 9.721, 13.476], [13.121, 13.935, 7.412], [8.277, 2.078, 9.185], [8.365, 2.236, 3.182], [3.033, 1.69, 7.317], [5.534, 12.26, 1.329], [10.11, 6.284, 9.306], [11.677, 2.175, 9.495], [9.722, 12.804, 0.106], [6.743, 0.582, 6.275], [6.94, 8.639, 6.28], [0.231, 0.404, 2.587], [1.35, 7.784, 3.581], [3.97, 13.347, 7.587], [12.449, 1.141, 11.679], [4.355, 9.915, 13.218], [11.762, 6.888, 2.745], [11.56, 10.955, 8.943], [9.21, 10.161, 8.589], [8.697, 9.65, 1.581], [1.379, 3.357, 4.252], [7.369, 5.367, 11.008], [13.139, 6.741, 10.933], [9.058, 6.39, 0.198]], "Se": [[0.832, 8.924, 13.566], [12.784, 10.934, 6.897], [11.494, 6.265, 0.446], [3.646, 2.323, 11.278], [8.622, 7.335, 2.395], [10.433, 13.722, 2.253], [0.073, 6.504, 8.768], [0.072, 6.226, 2.308], [2.104, 1.165, 5.173], [11.192, 13.808, 8.935], [11.041, 10.084, 1.808], [12.16, 9.257, 10.417], [10.964, 4.899, 3.962], [9.32, 0.655, 12.738], [8.454, 10.654, 3.867], [13.386, 2.285, 7.813], [1.156, 11.391, 4.167], [9.251, 3.876, 0.681], [7.142, 0.935, 13.556], [3.914, 6.974, 9.448], [0.403, 13.261, 0.504], [3.431, 4.656, 3.803], [8.352, 11.269, 10.542], [4.727, 3.359, 13.089], [5.046, 6.615, 0.608], [8.7, 1.795, 6.783], [12.088, 13.718, 5.247], [7.028, 0.323, 3.935], [11.563, 12.105, 12.809], [0.647, 10.902, 12.216], [5.176, 2.651, 6.501], [13.218, 4.291, 10.824], [11.971, 1.965, 4.482], [6.191, 8.289, 13.47], [12.657, 3.215, 12.867], [9.694, 4.757, 11.176], [5.739, 6.534, 6.091], [5.282, 9.568, 7.694], [1.224, 2.528, 1.989], [0.187, 7.77, 5.701], [2.59, 5.015, 6.924], [6.986, 4.091, 4.04], [5.032, 11.694, 4.582], [6.636, 3.862, 9.24], [1.762, 5.502, 13.277], [0.504, 9.78, 2.553], [2.068, 12.075, 6.908], [4.08, 0.201, 1.359], [5.796, 11.835, 12.972], [8.276, 11.846, 7.113], [10.65, 7.889, 6.196], [9.37, 8.964, 12.856], [3.843, 10.537, 1.444], [3.502, 10.757, 10.038], [7.918, 7.263, 9.592], [0.64, 0.434, 10.976], [3.572, 13.084, 10.0], [1.171, 10.262, 10.05], [9.673, 4.881, 7.361], [6.462, 0.55, 9.552]]}}, "structure_as_vasp_had_left_it": {"cubic_cell_side_angstrom": 14.063, "positions_angstrom": {"As": [[4.929, 2.856, 4.054], [4.134, 5.531, 12.552], [2.21, 5.413, 9.298], [7.15, 2.811, 1.118], [11.635, 5.722, 6.155], [6.712, 12.211, 8.772], [12.395, 9.299, 5.26], [12.066, 1.477, 2.155], [2.641, 13.449, 13.685], [2.967, 10.564, 5.371], [1.469, 7.291, 11.927], [1.839, 1.556, 12.712], [6.215, 9.712, 4.098], [3.874, 7.435, 7.015], [11.581, 9.748, 13.522], [13.139, 13.962, 7.474], [8.352, 2.041, 9.152], [8.335, 2.235, 3.205], [2.99, 1.737, 7.352], [5.608, 12.319, 1.296], [10.245, 6.221, 9.353], [11.754, 2.257, 9.511], [9.759, 12.805, 0.135], [6.725, 0.587, 6.28], [6.981, 8.775, 6.397], [0.239, 0.46, 2.616], [1.289, 7.897, 3.572], [3.907, 13.406, 7.597], [12.454, 1.152, 11.674], [4.376, 9.982, 13.174], [11.726, 6.913, 2.751], [11.418, 10.94, 9.091], [9.129, 10.094, 8.452], [8.601, 9.549, 1.248], [1.376, 3.416, 4.277], [7.515, 5.277, 11.068], [13.215, 6.684, 11.085], [9.054, 6.265, 0.152]], "Se": [[1.07, 8.824, 13.703], [12.725, 10.947, 7.062], [11.487, 6.251, 0.459], [3.639, 2.247, 11.244], [8.471, 7.312, 2.262], [10.493, 13.706, 2.294], [0.022, 6.512, 8.855], [0.02, 6.272, 2.368], [2.1, 1.216, 5.188], [11.219, 13.919, 9.007], [10.885, 10.074, 1.786], [12.061, 9.235, 10.512], [10.913, 4.928, 3.969], [9.351, 0.649, 12.807], [8.196, 10.769, 3.574], [13.481, 2.286, 7.828], [1.041, 11.476, 4.193], [9.268, 3.837, 0.693], [7.167, 0.903, 13.624], [3.826, 7.245, 9.398], [0.369, 13.337, 0.533], [3.445, 4.718, 3.864], [8.072, 11.033, 10.404], [4.807, 3.268, 13.011], [5.287, 6.591, 0.326], [8.707, 1.786, 6.734], [12.102, 13.752, 5.301], [6.961, 0.343, 3.925], [11.579, 12.115, 12.841], [0.711, 10.832, 12.404], [5.173, 2.659, 6.551], [13.418, 4.255, 10.937], [11.966, 1.967, 4.53], [6.2, 8.303, 13.076], [12.749, 3.165, 12.947], [9.843, 4.65, 11.198], [6.009, 6.563, 6.316], [5.242, 9.686, 7.673], [1.224, 2.596, 2.012], [0.221, 7.887, 5.747], [2.67, 5.084, 6.993], [6.981, 4.11, 4.062], [4.921, 11.749, 4.563], [6.761, 3.881, 9.228], [1.882, 5.465, 13.409], [0.422, 9.893, 2.531], [1.987, 12.142, 6.955], [4.043, 0.156, 1.393], [5.812, 11.919, 12.959], [8.402, 11.948, 7.054], [10.655, 7.946, 6.225], [9.433, 9.004, 12.862], [4.132, 10.398, 1.483], [3.467, 10.744, 10.021], [8.101, 7.252, 9.771], [0.628, 0.381, 11.007], [3.628, 13.072, 10.029], [1.128, 10.278, 10.207], [9.686, 4.902, 7.365], [6.53, 0.536, 9.544]]}}, "notes_on_the_results": {"why_null": "Values of youngs_modulus_gpa, bulk_modulus_gpa and shear_modulus_gpa that aren't known to be sound are left out."}, "run_times": ["melt and quench on a learned NEP in LAMMPS, and an anneal on PET-MAD-S 1.6, 6 runs (98 to 102 atoms): 662 to 705 s each on 4 vCPUs (Intel Xeon).", "r²SCAN+rVV10 relaxation in our DFT code, 6 runs (98 to 102 atoms): 206 to 463 s each on 8 vCPUs (Intel Xeon).", "r²SCAN optical spectrum and HSE06 levels in our DFT code, 6 runs (98 to 102 atoms): 139 to 333 s each on 16 vCPUs (AMD EPYC, Intel Xeon)."]}